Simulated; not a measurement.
{"formula": "P2O5", "space_group": "Pnma", "property": "point defect", "of": {"defect": "interstitial Cu"}, "method": {"name": "HSE06 supercell at one k-point, with the atoms held where r²SCAN+rVV10 left them after a search in PBEsol, and corrected for its size", "program": "VASP 6.6.1, with our DFT code for the band gap and the permittivities, and pydefect 0.10.1 for the correction"}, "notes": ["Charges from +3 to −3 were calculated, in a supercell of 112 atoms whose images lie 11.5 Å apart. There, at one mean-value k-point, away from Γ, VASP relaxed 21 defect structures with PBEsol, and then, with r²SCAN+rVV10, the best at each charge that the defect held. A relaxation stops, often at its first step in the second functional, once it is predicted to gain under 4 meV more in the first or 8 meV in the second, and that gain is counted. One that runs out of steps may have up to 50 meV left. The size correction (after Kumagai and Oba) uses a static permittivity of 4.0 to 7.3 by axis.", "The study in r²SCAN has these doubts. A charge more negative than −1 would be unusual for this defect, and isn't counted. Its last electrons may be trapped on the host's atoms beside it. Whether a charge more negative than −1 is stable isn't known, since that turns on an energy that this method can't give. The hybrid ran only on its structures, so a level beside a charge of −3 isn't settled here either.", "Each charge's spin was chosen at a k-point that splits degenerate levels, and in PBEsol unless another came close there, so a higher one may be the true one. Only its likeliest places were calculated, so a lower one may have been missed. Only the nearest neighbours are listed, so longer bonds may be left out.", "The remaining notes are on the crystal's structure and ground state.", "The gap in r²SCAN+rVV10 is typically 20 to 30% too narrow, by our tests."], "caution": "Some of these results are doubtful; see the notes after them.", "structure": {"cell": {"a": 9.1, "b": 4.899, "c": 7.108}, "sites": [["P", "4c", 0.0943, 0.25, 0.1581], ["P", "4c", 0.2619, 0.25, 0.7972], ["O", "4c", 0.1425, 0.25, 0.6635], ["O", "4c", 0.2257, 0.25, 0.0146], ["O", "4c", 0.4443, 0.25, 0.4133], ["O", "8d", 0.1299, 0.0017, 0.2905]], "relaxed_in": "r²SCAN+rVV10", "starting_structure": "a measured one from the Crystallography Open Database"}, "values": {"host_band_gap_eV": 7.43, "stable_charges": [2, 1, -1], "further_charges_may_be_stable": true, "transition_levels": [{"charges": "+2/+1", "above_valence_band_eV": 1.84, "below_conduction_band_eV": 5.59}, {"charges": "+1/-1", "above_valence_band_eV": 4.96, "below_conduction_band_eV": 2.47}]}, "ground_state": {"method": "r²SCAN+rVV10", "program": "our DFT code", "energy_above_hull_meV_per_atom": 0, "magnetic_order": "none"}, "notes_on_the_results": {"notes": ["VASP then ran HSE06 on six of the defect's structures and on the perfect cell, with the atoms held. Those are the states that were stable in r²SCAN or might become so, with any other spin that lay lowest in PBEsol but that neither of the two could hold, and the hybrid hasn't tested any other charge. The valence-band top is the perfect cell's highest level, moved by r²SCAN's step from its k-point to the true top, and the gap of 7.4 eV is HSE06's by our DFT code.", "As the Fermi level rises through the gap, the defect's charge seems to go from +2 to +1, then −1, then −3. (+2/+1) lies 1.84 eV above the valence-band top and 5.59 eV below the conduction-band bottom. (+1/−1) lies 4.96 eV above the valence-band top and 2.47 eV below the conduction-band bottom. It takes more than one electron at once (negative U), and there the charge 0 lies 0.88 eV higher. (−1/−3) isn't settled, and came out 5.91 eV above the valence-band top and 1.52 eV below the conduction-band bottom. It takes more than one electron at once (negative U), and there the charge −2 lies 0.64 eV higher.", "Counting from the valence-band top, the study from r²SCAN+rVV10's energies, in the same gap, has (+2/+1) at 1.89 eV; (+1/−1) at 4.93 eV; (−1/−3) at 5.71 eV. Not all of that study's levels are settled.", "At a charge of +1, it has 4 O at 1.99 to 2.13 Å. At a charge of +2, with one unpaired electron and 79% of the atoms' spin on one Cu, it has 4 O at 1.93 to 1.98 Å. At a charge of −1, it has 3 O at 2.04 to 2.23 Å and 1 P at 2.29 Å, and one O atom has moved 1.0 Å away from it. At a charge of −3, it has 1 O at 1.93 Å and 2 P at 2.08 to 2.19 Å, and 3 O atoms have moved 0.9 to 1.2 Å away from it.", "At a charge of −3, HSE06 leaves a force of 0.8 eV/Å, net of any in the perfect cell, on an atom, so that state might gain up to some tenths of an eV by relaxing.", "At a charge of +1 at least one starting structure didn't settle, or rearranged the whole cell, and is left out. Where Cu has a partly filled d or f shell, its levels are less sure, since its structures and spins come from semilocal functionals, and a hybrid too can misplace such a shell.", "HSE06 often makes so wide a gap too narrow, by a few tenths of an eV or, in the widest, by over 2 eV, so levels may lie further from one edge or both than is given, and one just inside the true gap may be missed."], "on_the_method": {"known_error": "This sort of defect wasn't checked systematically, but donors' levels deeper than 0.1 eV were 0.3 eV from measured ones on average, and anion vacancies' 0.5 eV."}}, "run_times": {"this_property": ["Our DFT code, r²SCAN single point, 2 runs (28 atoms): 11 s (36 k-points) and 23 s (120 k-points) on 4 vCPUs (Intel Xeon 6975P-C).", "Our DFT code, r²SCAN single point with band energies, 3 runs (28 atoms): from 11 s (72 k-points, bands at 4 k-points) to 34 s (36 k-points, bands at 65 k-points) on 4 vCPUs, summing to 62 s.", "Our DFT code, HSE06 single point with band energies (28 atoms, 16 k-points, bands at 2 k-points): 65 s on 16 vCPUs (AMD EPYC).", "Our DFT code, r²SCAN DFPT Γ-point phonons, permittivity and Born charges with their ground state (28 atoms, 36 k-points, further k-points of its own for the field's response): 40 s on 16 vCPUs (AMD EPYC).", "pydefect, finite-size charge corrections, 30 runs: 2 to 4 s each on 4 vCPUs (AMD EPYC), summing to 80 s.", "Its runs, timed or not, include those on the perfect crystal, and the semilocal search for the defect's structures."]}}